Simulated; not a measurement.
{"formula": "Dy2ZnS4", "space_group": "Pnma", "property": "point defect", "of": {"defect": "S vacancy", "site": ["S", "8d", 0.1681, 0.5154, 0.2454]}, "method": {"name": "HSE06 supercell at one k-point, with the atoms held where r²SCAN left them after a search in PBEsol, and corrected for its size", "program": "VASP 6.6.1, with our DFT code for the band gap and the permittivities, and pydefect 0.10.1 for the correction", "known_error": "Seven anion vacancies' levels were 0.5 eV from measured ones on average."}, "notes": ["The remaining notes are on the crystal's structure and ground state.", "Dy is calculated as trivalent, with its 4f electrons held in the core, so their moment and levels are left out. Its PAW file is pslibrary's, regenerated with an added f projector that was set by agreement with VASP.", "The gap in r²SCAN is usually too narrow, but the 4f levels that are left out, above all Pr's and Tb's, can really lie inside a wide gap, and make the real one narrower still."], "caution": "Some of these results are doubtful; see the notes after them.", "values": {"host_band_gap_eV": 3.32, "stable_charges": [2, 0], "further_charges_may_be_stable": true, "transition_levels": [{"charges": "+2/0", "above_valence_band_eV": 2.1, "below_conduction_band_eV": 1.22}]}, "structure": {"cell": {"a": 13.49, "b": 7.879, "c": 6.301}, "sites": [["Dy", "4a", 0, 0, 0], ["Dy", "4c", 0.2336, 0.25, 0.4939], ["Zn", "4c", 0.4081, 0.25, 0.911], ["S", "4c", 0.069, 0.25, 0.7419], ["S", "4c", 0.4098, 0.25, 0.2731], ["S", "8d", 0.1681, 0.5154, 0.2454]], "relaxed_in": "r²SCAN", "starting_structure": "a calculated one from the Materials Project"}, "ground_state": {"method": "r²SCAN", "program": "our DFT code", "energy_above_hull_meV_per_atom": 19, "magnetic_order_without_4f_moments": "none"}, "notes_on_the_results": {"notes": ["Charges from +2 to 0 were calculated, in a supercell of 56 atoms whose images lie 10.1 Å apart. There, at one mean-value k-point, away from Γ, VASP relaxed eight defect structures with PBEsol, and then, with r²SCAN, the best at each charge that the defect held. A relaxation stops, often at its first step in the second functional, once it is predicted to gain under 4 meV more in the first or 8 meV in the second, and that gain is counted. One that runs out of steps may have up to 50 meV left. The size correction (after Kumagai and Oba) uses a static permittivity of 12.2 to 14.8 by axis. Of three sites it is on the one that is lowest at a charge of +2, by 0.17 and 0.66 eV in PBEsol. Its other charges were started only there, and on another site its levels may differ.", "VASP then ran HSE06 on three of the defect's structures and on the perfect cell, with the atoms held. Those are the states that were stable in r²SCAN or might become so, and the hybrid hasn't tested any other charge. The valence-band top is the perfect cell's highest level, moved by r²SCAN's step from its k-point to the true top, and the gap of 3.3 eV is HSE06's by our DFT code. The 4f electrons of Dy are held in the core, so any band edge, level or trapping that they would bring is left out.", "As the Fermi level rises through the gap, the defect's charge goes from +2 to 0. (+2/0) lies 2.10 eV above the valence-band top and 1.22 eV below the conduction-band bottom. It takes more than one electron at once (negative U), and there the charge +1 lies 0.16 eV higher. No negative state was found to be stable in the gap.", "Counting from the valence-band top, the study from r²SCAN's energies, in the same gap, has (+2/0) at 1.99 eV.", "At a charge of +2, its nearest Zn (at first 2.36 Å away) moves about 0.7 Å outwards, and its 3 nearest Dy (at first 2.76 Å away) move about 0.35 Å outwards. At a charge of 0, its nearest Zn (at first 2.36 Å away) moves about 0.75 Å inwards, and its 3 nearest Dy (at first 2.76 Å away) move about 0.05 Å outwards.", "No run was made at a negative charge, since the search stops where PBEsol shows no level of the defect's own for more electrons, so such a state isn't ruled out.", "HSE06 often makes so wide a gap too narrow, by a few tenths of an eV or, in the widest, by over 2 eV, so levels may lie further from one edge or both than is given, and one just inside the true gap may be missed.", "The remaining notes are on the crystal's structure and ground state.", "Learned potentials relaxed some other structures of this formula and put them higher, and DFT didn't calculate them, so one may still be lower."]}, "run_times": {"this_property": ["Our DFT code, r²SCAN single point (28 atoms, 18 k-points): 33 s on 4 vCPUs (Intel Xeon).", "Our DFT code, HSE06 single point (28 atoms, 18 k-points): 2.7 min on 32 vCPUs (Intel Xeon).", "Our DFT code, r²SCAN single point with band energies (28 atoms, 32 k-points, bands at 4 k-points): 10 s on 16 vCPUs (AMD EPYC).", "Our DFT code, r²SCAN DFPT Γ-point phonons, permittivity and Born charges with their ground state (28 atoms, 24 k-points, 192-point k-mesh for the field's response in a reduced basis): 13 min on 16 vCPUs (AMD EPYC).", "pydefect, finite-size charge corrections, 10 runs: 2 to 3 s each on 4 vCPUs (AMD EPYC), summing to 25 s.", "Its runs, timed or not, include those on the perfect crystal, and the semilocal search for the defect's structures."]}}